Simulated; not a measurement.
{"material": "amorphous Al₀.₆Sc₀.₄O₁.₅ on GaN", "family": "amorphous insulators on GaN and silicon carbide", "design": {"channel": "GaN", "host": "Al", "guest": "Sc", "share": 0.4, "nitrogen": 0}, "what": "one periodic stack of amorphous Al₀.₆Sc₀.₄O₁.₅ and GaN(0001), with two interfaces", "formula": "Al30Ga120Sc20H18N120O84", "method": "Quenched from the melt with the learned potential PET-MAD, and partly relaxed in r²SCAN with the channel's inner planes held. The barriers use this stack's line-up, HSE06 edges for the channel, and dielectric-dependent PBE0 edges for the vibrating glass. The channel is two mirrored halves, whose backs are capped with hydrogen and face each other across a gap.", "check_against_measurements": {"summary": "Barriers for holes were compared with 18 photoemission values from three groups, mostly of simple oxides on GaN. A change of insulator within one group's values was 0.63 eV off, against 1.03 eV for predicting no change, but among the metal oxides alone it was hardly better than predicting no change. Barriers for electrons failed the same check (1.6 eV off, no better than no change), and oxynitrides, the interface's own dipole and the other properties are unchecked.", "properties": {"barrier for holes": {"bar": "missed, with an error in a change of 0.63 eV, where 0.5 was allowed and predicting no change gives 1.03", "least_change_taken_as_resolved": "0.65 eV"}}, "failed": {"barrier for electrons": "an error in a change of 1.63 eV, against a bar of 0.50 and 1.60 for predicting no change"}}, "known_limit": "Against 12 measured cases on GaN and SiC, ten of this method's conduction edges were within about 0.8 eV, as often high as low. MgO's was about 3 eV too low, and that of an oxide of Al and Ti 1.5 eV too high. So a change in the barrier for electrons between insulators was no better than predicting none.", "caveats": ["By our own rule, a cell is partly crystallised if its cations' strongest Bragg peak is over half a perfect crystal's. Glassy ones have 0.15 to 0.4 of it, and some lie between.", "The hybrid's gaps of these glasses can miss those of real films by about 2 eV either way. Silica's is 9.9 eV against a measured 8.9 (Afanas'ev and Stesmans, 2000), and MgO's barriers on GaN are 2.3 eV for holes and 0.1 for electrons, against a measured 1.2 and 2.8 (Supardan and colleagues, 2019)."], "against_photoemission": "This very pair wasn't compared. In the check's Al₂O₃ on GaN, the insulator's conduction edge over the channel's valence edge is 0.13 eV above the median of 3 series of measurements (whose values span 0.8 eV), and the barrier for holes is within 0.1 eV of the median of 2 series of measurements (whose values span 0.8 eV). In the check's Al₀.₆₄Ti₀.₃₆O₁.₆₈ on GaN, the insulator's conduction edge over the channel's valence edge is 1.55 eV above one group's measured value, and the barrier for holes is 0.66 eV above one group's measured value. This design may miss by another amount.", "quench_ps": 13.8, "partly_crystallised": false, "strongest_bragg_peak_of_the_cations": 0.346, "barriers_ev": {"electrons": 2.188, "holes": 1.174}, "r2scan_gap_at_one_k_point_ev": 2.238, "largest_force_left_ev_angstrom": 0.267, "structure_from_learned_potential": {"lattice_angstrom": [[9.567, 5.524, 0.0], [-9.567, 5.524, 0.0], [0.0, 0.0, 45.996]], "sites_fractional": [["Ga", 0.998, 0.4948, 0.6096], ["Ga", 0.16, 0.8277, 0.6106], ["Ga", 0.008, 0.002, 0.6102], ["Ga", 0.1739, 0.3341, 0.6089], ["Ga", 0.3414, 0.6683, 0.6113], ["Ga", 0.3389, 0.1679, 0.6095], ["Ga", 0.5027, 0.4962, 0.6083], ["Ga", 0.6727, 0.839, 0.6093], ["Ga", 0.4992, 0.9997, 0.6115], ["Ga", 0.672, 0.331, 0.6134], ["Ga", 0.8294, 0.6653, 0.6103], ["Ga", 0.8352, 0.1626, 0.608], ["N", 0.1687, 0.6639, 0.5979], ["N", 0.3294, 0.9947, 0.5971], ["N", 0.173, 0.1681, 0.5953], ["N", 0.3366, 0.5018, 0.5954], ["N", 0.5027, 0.8364, 0.5964], ["N", 0.5089, 0.3321, 0.5958], ["N", 0.6662, 0.6685, 0.5958], ["N", 0.8415, 0.0007, 0.5954], ["N", 0.6676, 0.1642, 0.5966], ["N", 0.8327, 0.4968, 0.5964], ["N", 0.9982, 0.832, 0.5958], ["N", 0.0037, 0.3321, 0.5963], ["Ga", 0.1674, 0.6666, 0.5543], ["Ga", 0.3328, 0.9991, 0.5541], ["Ga", 0.1674, 0.1666, 0.5533], ["Ga", 0.3339, 0.5006, 0.5533], ["Ga", 0.5001, 0.8339, 0.5539], ["Ga", 0.502, 0.333, 0.5536], ["Ga", 0.6669, 0.6671, 0.5535], ["Ga", 0.8347, 0.9997, 0.5532], ["Ga", 0.6661, 0.1667, 0.554], ["Ga", 0.8322, 0.4988, 0.554], ["Ga", 0.9996, 0.8332, 0.5536], ["Ga", 0.0007, 0.3335, 0.5534], ["N", 0.0, 0.5, 0.5396], ["N", 0.1667, 0.8333, 0.5396], ["N", 0.0, 0.0, 0.5396], ["N", 0.1667, 0.3333, 0.5396], ["N", 0.3333, 0.6667, 0.5396], ["N", 0.3333, 0.1667, 0.5396], ["N", 0.5, 0.5, 0.5396], ["N", 0.6667, 0.8333, 0.5396], ["N", 0.5, 0.0, 0.5396], ["N", 0.6667, 0.3333, 0.5396], ["N", 0.8333, 0.6667, 0.5396], ["N", 0.8333, 0.1667, 0.5396], ["Ga", 0.0, 0.5, 0.4971], ["Ga", 0.1667, 0.8333, 0.4971], ["Ga", 0.0, 0.0, 0.4971], ["Ga", 0.1667, 0.3333, 0.4971], ["Ga", 0.3333, 0.6667, 0.4971], ["Ga", 0.3333, 0.1667, 0.4971], ["Ga", 0.5, 0.5, 0.4971], ["Ga", 0.6667, 0.8333, 0.4971], ["Ga", 0.5, 0.0, 0.4971], ["Ga", 0.6667, 0.3333, 0.4971], ["Ga", 0.8333, 0.6667, 0.4971], ["Ga", 0.8333, 0.1667, 0.4971], ["N", 0.1667, 0.6667, 0.4831], ["N", 0.3333, 1.0, 0.4831], ["N", 0.1667, 0.1667, 0.4831], ["N", 0.3333, 0.5, 0.4831], ["N", 0.5, 0.8333, 0.4831], ["N", 0.5, 0.3333, 0.4831], ["N", 0.6667, 0.6667, 0.4831], ["N", 0.8333, 1.0, 0.4831], ["N", 0.6667, 0.1667, 0.4831], ["N", 0.8333, 0.5, 0.4831], ["N", 0.0, 0.8333, 0.4831], ["N", 1.0, 0.3333, 0.4831], ["Ga", 0.1667, 0.6667, 0.4406], ["Ga", 0.3333, 1.0, 0.4406], ["Ga", 0.1667, 0.1667, 0.4406], ["Ga", 0.3333, 0.5, 0.4406], ["Ga", 0.5, 0.8333, 0.4406], ["Ga", 0.5, 0.3333, 0.4406], ["Ga", 0.6667, 0.6667, 0.4406], ["Ga", 0.8333, 1.0, 0.4406], ["Ga", 0.6667, 0.1667, 0.4406], ["Ga", 0.8333, 0.5, 0.4406], ["Ga", 0.0, 0.8333, 0.4406], ["Ga", 1.0, 0.3333, 0.4406], ["N", 0.0, 0.5, 0.4267], ["N", 0.1667, 0.8333, 0.4267], ["N", 0.0, 0.0, 0.4267], ["N", 0.1667, 0.3333, 0.4267], ["N", 0.3333, 0.6667, 0.4267], ["N", 0.3333, 0.1667, 0.4267], ["N", 0.5, 0.5, 0.4267], ["N", 0.6667, 0.8333, 0.4267], ["N", 0.5, 0.0, 0.4267], ["N", 0.6667, 0.3333, 0.4267], ["N", 0.8333, 0.6667, 0.4267], ["N", 0.8333, 0.1667, 0.4267], ["Ga", 0.0, 0.5, 0.3841], ["Ga", 0.1667, 0.8333, 0.3841], ["Ga", 0.0, 0.0, 0.3841], ["Ga", 0.1667, 0.3333, 0.3841], ["Ga", 0.3333, 0.6667, 0.3841], ["Ga", 0.3333, 0.1667, 0.3841], ["Ga", 0.5, 0.5, 0.3841], ["Ga", 0.6667, 0.8333, 0.3841], ["Ga", 0.5, 0.0, 0.3841], ["Ga", 0.6667, 0.3333, 0.3841], ["Ga", 0.8333, 0.6667, 0.3841], ["Ga", 0.8333, 0.1667, 0.3841], ["N", 0.1667, 0.6667, 0.3702], ["N", 0.3333, 1.0, 0.3702], ["N", 0.1667, 0.1667, 0.3702], ["N", 0.3333, 0.5, 0.3702], ["N", 0.5, 0.8333, 0.3702], ["N", 0.5, 0.3333, 0.3702], ["N", 0.6667, 0.6667, 0.3702], ["N", 0.8333, 1.0, 0.3702], ["N", 0.6667, 0.1667, 0.3702], ["N", 0.8333, 0.5, 0.3702], ["N", 0.0, 0.8333, 0.3702], ["N", 1.0, 0.3333, 0.3702], ["H", 0.3333, 1.0, 0.348], ["H", 0.1667, 0.1667, 0.348], ["H", 0.3333, 0.5, 0.348], ["H", 0.5, 0.8333, 0.348], ["H", 0.6667, 0.6667, 0.348], ["H", 0.6667, 0.1667, 0.348], ["H", 0.8333, 0.5, 0.348], ["H", 0.0, 0.8333, 0.348], ["H", 1.0, 0.3333, 0.348], ["Ga", 0.0072, 0.5025, 0.003], ["Ga", 0.17, 0.8272, 0.0011], ["Ga", 0.0081, 0.0088, 0.999], ["Ga", 0.1748, 0.3372, 0.9968], ["Ga", 0.3363, 0.669, 0.9974], ["Ga", 0.3378, 0.17, 0.0015], ["Ga", 0.5091, 0.5069, 0.0011], ["Ga", 0.6778, 0.8358, 0.9993], ["Ga", 0.5073, 0.0043, 0.0021], ["Ga", 0.6743, 0.3367, 0.0019], ["Ga", 0.8373, 0.6662, 0.0004], ["Ga", 0.8365, 0.1667, 0.0015], ["N", 0.1749, 0.6665, 0.0157], ["N", 0.3359, 0.0003, 0.0143], ["N", 0.1729, 0.1733, 0.0141], ["N", 0.3383, 0.5028, 0.0129], ["N", 0.5066, 0.8338, 0.012], ["N", 0.5065, 0.3374, 0.0134], ["N", 0.6744, 0.67, 0.0149], ["N", 0.8401, 0.0022, 0.0144], ["N", 0.6725, 0.1705, 0.0157], ["N", 0.8386, 0.5028, 0.0155], ["N", 0.0047, 0.837, 0.0119], ["N", 0.0071, 0.3327, 0.0129], ["Ga", 0.1686, 0.667, 0.0573], ["Ga", 0.3335, 0.0, 0.0567], ["Ga", 0.167, 0.168, 0.0563], ["Ga", 0.3331, 0.5003, 0.0556], ["Ga", 0.5005, 0.8323, 0.0556], ["Ga", 0.5008, 0.3341, 0.0566], ["Ga", 0.6678, 0.6674, 0.0568], ["Ga", 0.8341, 0.9997, 0.0565], ["Ga", 0.6677, 0.1673, 0.0574], ["Ga", 0.8339, 0.5007, 0.0573], ["Ga", 0.0006, 0.8341, 0.0558], ["Ga", 0.0017, 0.3327, 0.0562], ["N", 0.0, 0.5, 0.0704], ["N", 0.1667, 0.8333, 0.0704], ["N", 0.0, 0.0, 0.0704], ["N", 0.1667, 0.3333, 0.0704], ["N", 0.3333, 0.6667, 0.0704], ["N", 0.3333, 0.1667, 0.0704], ["N", 0.5, 0.5, 0.0704], ["N", 0.6667, 0.8333, 0.0704], ["N", 0.5, 0.0, 0.0704], ["N", 0.6667, 0.3333, 0.0704], ["N", 0.8333, 0.6667, 0.0704], ["N", 0.8333, 0.1667, 0.0704], ["Ga", 0.0, 0.5, 0.1129], ["Ga", 0.1667, 0.8333, 0.1129], ["Ga", 0.0, 0.0, 0.1129], ["Ga", 0.1667, 0.3333, 0.1129], ["Ga", 0.3333, 0.6667, 0.1129], ["Ga", 0.3333, 0.1667, 0.1129], ["Ga", 0.5, 0.5, 0.1129], ["Ga", 0.6667, 0.8333, 0.1129], ["Ga", 0.5, 0.0, 0.1129], ["Ga", 0.6667, 0.3333, 0.1129], ["Ga", 0.8333, 0.6667, 0.1129], ["Ga", 0.8333, 0.1667, 0.1129], ["N", 0.1667, 0.6667, 0.1268], ["N", 0.3333, 1.0, 0.1268], ["N", 0.1667, 0.1667, 0.1268], ["N", 0.3333, 0.5, 0.1268], ["N", 0.5, 0.8333, 0.1268], ["N", 0.5, 0.3333, 0.1268], ["N", 0.6667, 0.6667, 0.1268], ["N", 0.8333, 1.0, 0.1268], ["N", 0.6667, 0.1667, 0.1268], ["N", 0.8333, 0.5, 0.1268], ["N", 0.0, 0.8333, 0.1268], ["N", 1.0, 0.3333, 0.1268], ["Ga", 0.1667, 0.6667, 0.1694], ["Ga", 0.3333, 1.0, 0.1694], ["Ga", 0.1667, 0.1667, 0.1694], ["Ga", 0.3333, 0.5, 0.1694], ["Ga", 0.5, 0.8333, 0.1694], ["Ga", 0.5, 0.3333, 0.1694], ["Ga", 0.6667, 0.6667, 0.1694], ["Ga", 0.8333, 1.0, 0.1694], ["Ga", 0.6667, 0.1667, 0.1694], ["Ga", 0.8333, 0.5, 0.1694], ["Ga", 0.0, 0.8333, 0.1694], ["Ga", 1.0, 0.3333, 0.1694], ["N", 0.0, 0.5, 0.1833], ["N", 0.1667, 0.8333, 0.1833], ["N", 0.0, 0.0, 0.1833], ["N", 0.1667, 0.3333, 0.1833], ["N", 0.3333, 0.6667, 0.1833], ["N", 0.3333, 0.1667, 0.1833], ["N", 0.5, 0.5, 0.1833], ["N", 0.6667, 0.8333, 0.1833], ["N", 0.5, 0.0, 0.1833], ["N", 0.6667, 0.3333, 0.1833], ["N", 0.8333, 0.6667, 0.1833], ["N", 0.8333, 0.1667, 0.1833], ["Ga", 0.0, 0.5, 0.2259], ["Ga", 0.1667, 0.8333, 0.2259], ["Ga", 0.0, 0.0, 0.2259], ["Ga", 0.1667, 0.3333, 0.2259], ["Ga", 0.3333, 0.6667, 0.2259], ["Ga", 0.3333, 0.1667, 0.2259], ["Ga", 0.5, 0.5, 0.2259], ["Ga", 0.6667, 0.8333, 0.2259], ["Ga", 0.5, 0.0, 0.2259], ["Ga", 0.6667, 0.3333, 0.2259], ["Ga", 0.8333, 0.6667, 0.2259], ["Ga", 0.8333, 0.1667, 0.2259], ["N", 0.1667, 0.6667, 0.2398], ["N", 0.3333, 1.0, 0.2398], ["N", 0.1667, 0.1667, 0.2398], ["N", 0.3333, 0.5, 0.2398], ["N", 0.5, 0.8333, 0.2398], ["N", 0.5, 0.3333, 0.2398], ["N", 0.6667, 0.6667, 0.2398], ["N", 0.8333, 1.0, 0.2398], ["N", 0.6667, 0.1667, 0.2398], ["N", 0.8333, 0.5, 0.2398], ["N", 0.0, 0.8333, 0.2398], ["N", 1.0, 0.3333, 0.2398], ["H", 0.3333, 1.0, 0.262], ["H", 0.1667, 0.1667, 0.262], ["H", 0.3333, 0.5, 0.262], ["H", 0.5, 0.8333, 0.262], ["H", 0.6667, 0.6667, 0.262], ["H", 0.6667, 0.1667, 0.262], ["H", 0.8333, 0.5, 0.262], ["H", 0.0, 0.8333, 0.262], ["H", 1.0, 0.3333, 0.262], ["Sc", 0.3319, 0.6076, 0.8644], ["O", 0.9971, 0.8791, 0.7033], ["O", 0.799, 0.1391, 0.962], ["O", 0.8084, 0.625, 0.9599], ["Al", 0.5534, 0.9161, 0.8423], ["Al", 0.6921, 0.6752, 0.943], ["Al", 0.5085, 0.2615, 0.7805], ["O", 0.6813, 0.8564, 0.6492], ["O", 0.0463, 0.9392, 0.7928], ["Al", 0.0394, 0.1791, 0.6711], ["O", 0.8274, 0.8483, 0.7432], ["O", 0.7813, 0.3169, 0.7454], ["O", 0.5686, 0.8602, 0.6953], ["O", 0.5061, 0.0866, 0.7049], ["O", 0.854, 0.8276, 0.8523], ["Sc", 0.1059, 0.6665, 0.7302], ["O", 0.2987, 0.8568, 0.7367], ["Al", 0.8864, 0.9783, 0.8297], ["Al", 0.643, 0.1492, 0.732], ["Al", 0.249, 0.8794, 0.8344], ["O", 0.3343, 0.4072, 0.8553], ["O", 0.3224, 0.3774, 0.746], ["O", 0.3385, 0.2029, 0.7971], ["O", 0.924, 0.5097, 0.9135], ["O", 0.1511, 0.9719, 0.9233], ["O", 0.3922, 0.4977, 0.9077], ["O", 0.1802, 0.535, 0.8991], ["O", 0.7516, 0.9491, 0.9002], ["O", 0.6811, 0.294, 0.6544], ["Al", 0.6741, 0.1754, 0.9471], ["O", 0.6666, 0.1794, 0.9099], ["O", 0.0305, 0.1529, 0.8337], ["O", 0.271, 0.9817, 0.6901], ["O", 0.2349, 0.6706, 0.7847], ["Sc", 0.3284, 0.9875, 0.9459], ["O", 0.4885, 0.0119, 0.6516], ["O", 0.3766, 0.4977, 0.6933], ["O", 0.2947, 0.9358, 0.7982], ["O", 0.1418, 0.5311, 0.8426], ["O", 0.3241, 0.1579, 0.9616], ["Al", 0.7277, 0.0154, 0.7859], ["O", 0.6453, 0.3271, 0.8066], ["O", 0.2078, 0.6728, 0.6941], ["O", 0.7536, 0.0064, 0.8449], ["O", 0.1899, 0.2011, 0.6934], ["Sc", 0.6216, 0.8085, 0.7331], ["O", 0.2354, 0.0784, 0.745], ["O", 0.7307, 0.835, 0.9608], ["O", 0.2299, 0.9932, 0.8572], ["O", 0.528, 0.5497, 0.961], ["Sc", 0.9403, 0.2851, 0.7344], ["O", 0.2149, 0.3606, 0.9556], ["O", 0.4912, 0.4859, 0.648], ["O", 0.6583, 0.0, 0.7493], ["Al", 0.8481, 0.4955, 0.9466], ["O", 0.3654, 0.6728, 0.6517], ["O", 0.8147, 0.6589, 0.8014], ["O", 0.3587, 0.8124, 0.8459], ["O", 0.0145, 0.325, 0.6889], ["O", 0.2, 0.8059, 0.9625], ["Al", 0.7255, 0.0039, 0.6748], ["O", 0.6685, 0.6526, 0.7089], ["Sc", 0.2314, 0.2715, 0.8229], ["Sc", 0.3783, 0.8619, 0.6835], ["O", 0.0705, 0.7267, 0.8325], ["Sc", 0.1415, 0.6421, 0.9318], ["Al", 0.2198, 0.0299, 0.7832], ["Al", 0.5159, 0.1338, 0.8877], ["O", 0.5185, 0.0439, 0.9628], ["Al", 0.1152, 0.943, 0.6728], ["O", 0.9522, 0.2006, 0.9094], ["O", 0.8466, 0.157, 0.6487], ["O", 0.8226, 0.647, 0.6493], ["Al", 0.3502, 0.0333, 0.7263], ["Sc", 0.7882, 0.1356, 0.8792], ["O", 0.7565, 0.1716, 0.6992], ["Sc", 0.0039, 0.5505, 0.8735], ["Sc", 0.2086, 0.5056, 0.6788], ["O", 0.593, 0.4173, 0.7589], ["O", 0.9515, 0.4743, 0.7986], ["O", 0.8013, 0.9082, 0.7956], ["Sc", 0.4025, 0.8589, 0.7745], ["O", 0.4575, 0.6958, 0.756], ["O", 0.1029, 0.4816, 0.7395], ["O", 0.181, 0.3857, 0.7988], ["Al", 0.3544, 0.3315, 0.6699], ["Al", 0.3729, 0.5229, 0.9445], ["O", 0.3797, 0.9939, 0.905], ["O", 0.5634, 0.9368, 0.8037], ["Sc", 0.2692, 0.5155, 0.7646], ["Al", 0.9469, 0.9901, 0.7214], ["Al", 0.8577, 0.7105, 0.7175], ["O", 0.1304, 0.7427, 0.8949], ["O", 0.9705, 0.48, 0.6512], ["Al", 0.8888, 0.6982, 0.8359], ["O", 0.4916, 0.1221, 0.7572], ["Al", 0.884, 0.8107, 0.7785], ["Al", 0.3965, 0.3593, 0.8867], ["O", 0.5852, 0.0908, 0.858], ["O", 0.6963, 0.6813, 0.9062], ["Sc", 0.8526, 0.0242, 0.9364], ["O", 0.8837, 0.0339, 0.6914], ["O", 0.1089, 0.7996, 0.6509], ["O", 0.1869, 0.33, 0.6494], ["O", 0.029, 0.0677, 0.9599], ["Al", 0.2013, 0.9231, 0.8915], ["O", 0.0509, 0.0328, 0.65], ["O", 0.3716, 0.1954, 0.6489], ["O", 0.8244, 0.5443, 0.8565], ["Al", 0.1089, 0.6094, 0.8119], ["Al", 0.206, 0.2147, 0.7318], ["Sc", 0.7965, 0.4808, 0.7755], ["O", 0.7068, 0.3386, 0.9613], ["Al", 0.5022, 0.1781, 0.6713], ["Al", 0.9596, 0.6315, 0.6634], ["O", 0.862, 0.1878, 0.7866], ["Al", 0.8468, 0.2994, 0.6696], ["O", 0.8676, 0.3217, 0.8557], ["O", 0.2425, 0.2322, 0.9062], ["Sc", 0.5476, 0.6643, 0.6695], ["Sc", 0.9766, 0.3111, 0.8168], ["Sc", 0.5096, 0.4555, 0.7242], ["O", 0.0021, 0.5213, 0.9641], ["Sc", 0.6959, 0.3431, 0.8471], ["Al", 0.7075, 0.7975, 0.879], ["O", 0.4746, 0.3088, 0.6955], ["O", 0.3249, 0.6451, 0.9569], ["O", 0.5128, 0.2912, 0.8792], ["O", 0.0285, 0.1496, 0.7405], ["O", 0.9206, 0.6806, 0.752], ["O", 0.9354, 0.6153, 0.7009], ["Al", 0.1841, 0.1302, 0.9383], ["O", 0.5451, 0.7577, 0.8615], ["Sc", 0.1428, 0.3446, 0.9105]]}, "structure_after_r2scan": {"lattice_angstrom": [[9.567, 5.524, 0.0], [-9.567, 5.524, 0.0], [0.0, 0.0, 45.996]], "sites_fractional": [["Ga", 0.9947, 0.4951, 0.6093], ["Ga", 0.1565, 0.8285, 0.6104], ["Ga", 0.0042, 0.0026, 0.61], ["Ga", 0.1694, 0.3348, 0.6087], ["Ga", 0.3364, 0.6684, 0.6109], ["Ga", 0.335, 0.1689, 0.6092], ["Ga", 0.4991, 0.4973, 0.6086], ["Ga", 0.6686, 0.8392, 0.6095], ["Ga", 0.4951, 0.9996, 0.6115], ["Ga", 0.6683, 0.3316, 0.6129], ["Ga", 0.8263, 0.6652, 0.6097], ["Ga", 0.832, 0.1633, 0.608], ["N", 0.1647, 0.6645, 0.5976], ["N", 0.3261, 0.9957, 0.597], ["N", 0.1693, 0.1688, 0.5952], ["N", 0.333, 0.502, 0.5953], ["N", 0.4989, 0.8365, 0.5963], ["N", 0.5057, 0.3334, 0.5958], ["N", 0.6627, 0.669, 0.5959], ["N", 0.8375, 0.0007, 0.5955], ["N", 0.6643, 0.1643, 0.5966], ["N", 0.8298, 0.4966, 0.596], ["N", 0.9953, 0.833, 0.5956], ["N", 0.9998, 0.3324, 0.5959], ["Ga", 0.1668, 0.6666, 0.5542], ["Ga", 0.3323, 0.9992, 0.5541], ["Ga", 0.1671, 0.1668, 0.5533], ["Ga", 0.3334, 0.5007, 0.5534], ["Ga", 0.4997, 0.8341, 0.554], ["Ga", 0.5018, 0.3335, 0.5537], ["Ga", 0.6664, 0.6672, 0.5536], ["Ga", 0.8342, 0.9997, 0.5533], ["Ga", 0.6656, 0.1666, 0.5541], ["Ga", 0.8319, 0.4988, 0.5538], ["Ga", 0.9993, 0.8335, 0.5536], ["Ga", 0.0003, 0.3335, 0.5533], ["N", 0.0, 0.5, 0.5396], ["N", 0.1667, 0.8333, 0.5396], ["N", 0.0, 0.0, 0.5396], ["N", 0.1667, 0.3333, 0.5396], ["N", 0.3333, 0.6667, 0.5396], ["N", 0.3333, 0.1667, 0.5396], ["N", 0.5, 0.5, 0.5396], ["N", 0.6667, 0.8333, 0.5396], ["N", 0.5, 0.0, 0.5396], ["N", 0.6667, 0.3333, 0.5396], ["N", 0.8333, 0.6667, 0.5396], ["N", 0.8333, 0.1667, 0.5396], ["Ga", 0.0, 0.5, 0.4971], ["Ga", 0.1667, 0.8333, 0.4971], ["Ga", 0.0, 0.0, 0.4971], ["Ga", 0.1667, 0.3333, 0.4971], ["Ga", 0.3333, 0.6667, 0.4971], ["Ga", 0.3333, 0.1667, 0.4971], ["Ga", 0.5, 0.5, 0.4971], ["Ga", 0.6667, 0.8333, 0.4971], ["Ga", 0.5, 0.0, 0.4971], ["Ga", 0.6667, 0.3333, 0.4971], ["Ga", 0.8333, 0.6667, 0.4971], ["Ga", 0.8333, 0.1667, 0.4971], ["N", 0.1667, 0.6667, 0.4831], ["N", 0.3333, 1.0, 0.4831], ["N", 0.1667, 0.1667, 0.4831], ["N", 0.3333, 0.5, 0.4831], ["N", 0.5, 0.8333, 0.4831], ["N", 0.5, 0.3333, 0.4831], ["N", 0.6667, 0.6667, 0.4831], ["N", 0.8333, 1.0, 0.4831], ["N", 0.6667, 0.1667, 0.4831], ["N", 0.8333, 0.5, 0.4831], ["N", 0.0, 0.8333, 0.4831], ["N", 1.0, 0.3333, 0.4831], ["Ga", 0.1667, 0.6667, 0.4406], ["Ga", 0.3333, 1.0, 0.4406], ["Ga", 0.1667, 0.1667, 0.4406], ["Ga", 0.3333, 0.5, 0.4406], ["Ga", 0.5, 0.8333, 0.4406], ["Ga", 0.5, 0.3333, 0.4406], ["Ga", 0.6667, 0.6667, 0.4406], ["Ga", 0.8333, 1.0, 0.4406], ["Ga", 0.6667, 0.1667, 0.4406], ["Ga", 0.8333, 0.5, 0.4406], ["Ga", 0.0, 0.8333, 0.4406], ["Ga", 1.0, 0.3333, 0.4406], ["N", 0.0, 0.5, 0.4267], ["N", 0.1667, 0.8333, 0.4267], ["N", 0.0, 0.0, 0.4267], ["N", 0.1667, 0.3333, 0.4267], ["N", 0.3333, 0.6667, 0.4267], ["N", 0.3333, 0.1667, 0.4267], ["N", 0.5, 0.5, 0.4267], ["N", 0.6667, 0.8333, 0.4267], ["N", 0.5, 0.0, 0.4267], ["N", 0.6667, 0.3333, 0.4267], ["N", 0.8333, 0.6667, 0.4267], ["N", 0.8333, 0.1667, 0.4267], ["Ga", 0.0, 0.5, 0.3841], ["Ga", 0.1667, 0.8333, 0.3841], ["Ga", 0.0, 0.0, 0.3841], ["Ga", 0.1667, 0.3333, 0.3841], ["Ga", 0.3333, 0.6667, 0.3841], ["Ga", 0.3333, 0.1667, 0.3841], ["Ga", 0.5, 0.5, 0.3841], ["Ga", 0.6667, 0.8333, 0.3841], ["Ga", 0.5, 0.0, 0.3841], ["Ga", 0.6667, 0.3333, 0.3841], ["Ga", 0.8333, 0.6667, 0.3841], ["Ga", 0.8333, 0.1667, 0.3841], ["N", 0.1667, 0.6667, 0.3702], ["N", 0.3333, 1.0, 0.3702], ["N", 0.1667, 0.1667, 0.3702], ["N", 0.3333, 0.5, 0.3702], ["N", 0.5, 0.8333, 0.3702], ["N", 0.5, 0.3333, 0.3702], ["N", 0.6667, 0.6667, 0.3702], ["N", 0.8333, 1.0, 0.3702], ["N", 0.6667, 0.1667, 0.3702], ["N", 0.8333, 0.5, 0.3702], ["N", 0.0, 0.8333, 0.3702], ["N", 1.0, 0.3333, 0.3702], ["H", 0.3333, 1.0, 0.348], ["H", 0.1667, 0.1667, 0.348], ["H", 0.3333, 0.5, 0.348], ["H", 0.5, 0.8333, 0.348], ["H", 0.6667, 0.6667, 0.348], ["H", 0.6667, 0.1667, 0.348], ["H", 0.8333, 0.5, 0.348], ["H", 0.0, 0.8333, 0.348], ["H", 1.0, 0.3333, 0.348], ["Ga", 0.0017, 0.499, 0.0025], ["Ga", 0.1667, 0.8244, 0.0005], ["Ga", 0.0034, 0.0053, 0.9992], ["Ga", 0.1723, 0.3308, 0.9978], ["Ga", 0.3288, 0.6613, 0.997], ["Ga", 0.334, 0.1673, 0.0018], ["Ga", 0.5036, 0.5052, 0.0004], ["Ga", 0.6729, 0.8349, 0.9988], ["Ga", 0.5027, 0.0014, 0.0012], ["Ga", 0.6696, 0.3353, 0.0018], ["Ga", 0.8317, 0.6652, 0.0003], ["Ga", 0.8341, 0.1655, 0.0008], ["N", 0.1696, 0.6629, 0.0153], ["N", 0.3328, 0.9973, 0.0142], ["N", 0.1684, 0.1672, 0.0149], ["N", 0.3344, 0.4998, 0.0135], ["N", 0.5002, 0.8301, 0.0114], ["N", 0.5026, 0.3364, 0.0134], ["N", 0.6694, 0.6688, 0.0146], ["N", 0.8355, 0.0005, 0.0142], ["N", 0.669, 0.1685, 0.0151], ["N", 0.8343, 0.5016, 0.0153], ["N", 0.0013, 0.8339, 0.0119], ["N", 0.0043, 0.3308, 0.0128], ["Ga", 0.1681, 0.6665, 0.0569], ["Ga", 0.3331, 0.9994, 0.0565], ["Ga", 0.1664, 0.1672, 0.0566], ["Ga", 0.3328, 0.5, 0.0558], ["Ga", 0.4996, 0.8317, 0.0553], ["Ga", 0.5003, 0.3343, 0.0564], ["Ga", 0.667, 0.6672, 0.0566], ["Ga", 0.8335, 0.9997, 0.0563], ["Ga", 0.6671, 0.1669, 0.057], ["Ga", 0.8334, 0.5006, 0.0571], ["Ga", 0.0002, 0.8338, 0.0556], ["Ga", 0.0013, 0.3325, 0.056], ["N", 0.0, 0.5, 0.0704], ["N", 0.1667, 0.8333, 0.0704], ["N", 0.0, 0.0, 0.0704], ["N", 0.1667, 0.3333, 0.0704], ["N", 0.3333, 0.6667, 0.0704], ["N", 0.3333, 0.1667, 0.0704], ["N", 0.5, 0.5, 0.0704], ["N", 0.6667, 0.8333, 0.0704], ["N", 0.5, 0.0, 0.0704], ["N", 0.6667, 0.3333, 0.0704], ["N", 0.8333, 0.6667, 0.0704], ["N", 0.8333, 0.1667, 0.0704], ["Ga", 0.0, 0.5, 0.1129], ["Ga", 0.1667, 0.8333, 0.1129], ["Ga", 0.0, 0.0, 0.1129], ["Ga", 0.1667, 0.3333, 0.1129], ["Ga", 0.3333, 0.6667, 0.1129], ["Ga", 0.3333, 0.1667, 0.1129], ["Ga", 0.5, 0.5, 0.1129], ["Ga", 0.6667, 0.8333, 0.1129], ["Ga", 0.5, 0.0, 0.1129], ["Ga", 0.6667, 0.3333, 0.1129], ["Ga", 0.8333, 0.6667, 0.1129], ["Ga", 0.8333, 0.1667, 0.1129], ["N", 0.1667, 0.6667, 0.1268], ["N", 0.3333, 1.0, 0.1268], ["N", 0.1667, 0.1667, 0.1268], ["N", 0.3333, 0.5, 0.1268], ["N", 0.5, 0.8333, 0.1268], ["N", 0.5, 0.3333, 0.1268], ["N", 0.6667, 0.6667, 0.1268], ["N", 0.8333, 1.0, 0.1268], ["N", 0.6667, 0.1667, 0.1268], ["N", 0.8333, 0.5, 0.1268], ["N", 0.0, 0.8333, 0.1268], ["N", 1.0, 0.3333, 0.1268], ["Ga", 0.1667, 0.6667, 0.1694], ["Ga", 0.3333, 1.0, 0.1694], ["Ga", 0.1667, 0.1667, 0.1694], ["Ga", 0.3333, 0.5, 0.1694], ["Ga", 0.5, 0.8333, 0.1694], ["Ga", 0.5, 0.3333, 0.1694], ["Ga", 0.6667, 0.6667, 0.1694], ["Ga", 0.8333, 1.0, 0.1694], ["Ga", 0.6667, 0.1667, 0.1694], ["Ga", 0.8333, 0.5, 0.1694], ["Ga", 0.0, 0.8333, 0.1694], ["Ga", 1.0, 0.3333, 0.1694], ["N", 0.0, 0.5, 0.1833], ["N", 0.1667, 0.8333, 0.1833], ["N", 0.0, 0.0, 0.1833], ["N", 0.1667, 0.3333, 0.1833], ["N", 0.3333, 0.6667, 0.1833], ["N", 0.3333, 0.1667, 0.1833], ["N", 0.5, 0.5, 0.1833], ["N", 0.6667, 0.8333, 0.1833], ["N", 0.5, 0.0, 0.1833], ["N", 0.6667, 0.3333, 0.1833], ["N", 0.8333, 0.6667, 0.1833], ["N", 0.8333, 0.1667, 0.1833], ["Ga", 0.0, 0.5, 0.2259], ["Ga", 0.1667, 0.8333, 0.2259], ["Ga", 0.0, 0.0, 0.2259], ["Ga", 0.1667, 0.3333, 0.2259], ["Ga", 0.3333, 0.6667, 0.2259], ["Ga", 0.3333, 0.1667, 0.2259], ["Ga", 0.5, 0.5, 0.2259], ["Ga", 0.6667, 0.8333, 0.2259], ["Ga", 0.5, 0.0, 0.2259], ["Ga", 0.6667, 0.3333, 0.2259], ["Ga", 0.8333, 0.6667, 0.2259], ["Ga", 0.8333, 0.1667, 0.2259], ["N", 0.1667, 0.6667, 0.2398], ["N", 0.3333, 1.0, 0.2398], ["N", 0.1667, 0.1667, 0.2398], ["N", 0.3333, 0.5, 0.2398], ["N", 0.5, 0.8333, 0.2398], ["N", 0.5, 0.3333, 0.2398], ["N", 0.6667, 0.6667, 0.2398], ["N", 0.8333, 1.0, 0.2398], ["N", 0.6667, 0.1667, 0.2398], ["N", 0.8333, 0.5, 0.2398], ["N", 0.0, 0.8333, 0.2398], ["N", 1.0, 0.3333, 0.2398], ["H", 0.3333, 1.0, 0.262], ["H", 0.1667, 0.1667, 0.262], ["H", 0.3333, 0.5, 0.262], ["H", 0.5, 0.8333, 0.262], ["H", 0.6667, 0.6667, 0.262], ["H", 0.6667, 0.1667, 0.262], ["H", 0.8333, 0.5, 0.262], ["H", 0.0, 0.8333, 0.262], ["H", 1.0, 0.3333, 0.262], ["Sc", 0.3006, 0.6816, 0.869], ["O", 0.9809, 0.876, 0.7032], ["O", 0.7986, 0.1448, 0.961], ["O", 0.7941, 0.6266, 0.9598], ["Al", 0.5419, 0.9421, 0.8416], ["Al", 0.6748, 0.6755, 0.9428], ["Al", 0.4945, 0.2658, 0.7794], ["O", 0.667, 0.8581, 0.6492], ["O", 0.0339, 0.9609, 0.7921], ["Al", 0.0239, 0.1789, 0.6709], ["O", 0.8146, 0.849, 0.7439], ["O", 0.7656, 0.3203, 0.7438], ["O", 0.5526, 0.8584, 0.6956], ["O", 0.4917, 0.0898, 0.704], ["O", 0.8242, 0.8298, 0.8521], ["Sc", 0.0921, 0.6663, 0.7312], ["O", 0.2865, 0.862, 0.7359], ["Al", 0.863, 0.9858, 0.8313], ["Al", 0.6283, 0.1517, 0.7309], ["Al", 0.222, 0.8974, 0.8325], ["O", 0.2927, 0.3629, 0.8573], ["O", 0.3056, 0.3824, 0.7457], ["O", 0.3247, 0.2089, 0.7952], ["O", 0.917, 0.5382, 0.9137], ["O", 0.1448, 0.9742, 0.9237], ["O", 0.3762, 0.4883, 0.9071], ["O", 0.1517, 0.5187, 0.8987], ["O", 0.7334, 0.9567, 0.9006], ["O", 0.674, 0.2958, 0.654], ["Al", 0.668, 0.1756, 0.9474], ["O", 0.6677, 0.1901, 0.9101], ["O", 0.0067, 0.1603, 0.8363], ["O", 0.2558, 0.9819, 0.6894], ["O", 0.2095, 0.6753, 0.783], ["Sc", 0.3182, 0.9856, 0.9451], ["O", 0.4791, 0.0126, 0.6514], ["O", 0.363, 0.5008, 0.6931], ["O", 0.2724, 0.9421, 0.7962], ["O", 0.1364, 0.5616, 0.8424], ["O", 0.319, 0.1517, 0.9623], ["Al", 0.7126, 0.0285, 0.7852], ["O", 0.6308, 0.3303, 0.8053], ["O", 0.1933, 0.6732, 0.6943], ["O", 0.7352, 0.0213, 0.8445], ["O", 0.177, 0.2071, 0.693], ["Sc", 0.6061, 0.8106, 0.7337], ["O", 0.2204, 0.0836, 0.7431], ["O", 0.7176, 0.8372, 0.9599], ["O", 0.1988, 0.9997, 0.8574], ["O", 0.5134, 0.5463, 0.9604], ["Sc", 0.9258, 0.2862, 0.7359], ["O", 0.2164, 0.3304, 0.9584], ["O", 0.4786, 0.4893, 0.6479], ["O", 0.6471, 0.006, 0.7483], ["Al", 0.8355, 0.4995, 0.9468], ["O", 0.3507, 0.6731, 0.6514], ["O", 0.7988, 0.6731, 0.8003], ["O", 0.3468, 0.8512, 0.844], ["O", 0.0001, 0.325, 0.6897], ["O", 0.1954, 0.8006, 0.9617], ["Al", 0.7111, 0.0041, 0.6753], ["O", 0.6554, 0.6548, 0.7092], ["Sc", 0.2059, 0.2577, 0.822], ["Sc", 0.3615, 0.8634, 0.6834], ["O", 0.0493, 0.7413, 0.8304], ["Sc", 0.1293, 0.629, 0.9324], ["Al", 0.2047, 0.0393, 0.7807], ["Al", 0.5188, 0.1523, 0.8888], ["O", 0.5121, 0.0396, 0.9617], ["Al", 0.0985, 0.9382, 0.6726], ["O", 0.958, 0.1979, 0.9061], ["O", 0.8438, 0.1601, 0.6486], ["O", 0.8168, 0.6439, 0.6484], ["Al", 0.3362, 0.0379, 0.7253], ["Sc", 0.7869, 0.1455, 0.8802], ["O", 0.7392, 0.167, 0.6979], ["Sc", 0.9805, 0.5448, 0.8735], ["Sc", 0.1917, 0.5062, 0.6786], ["O", 0.5795, 0.4222, 0.7582], ["O", 0.9326, 0.4791, 0.7994], ["O", 0.7841, 0.9219, 0.7964], ["Sc", 0.3833, 0.863, 0.7742], ["O", 0.4398, 0.7038, 0.7567], ["O", 0.0884, 0.4804, 0.7403], ["O", 0.1618, 0.3853, 0.7997], ["Al", 0.3405, 0.3338, 0.6696], ["Al", 0.3476, 0.4958, 0.9439], ["O", 0.3782, 0.0107, 0.9036], ["O", 0.5489, 0.9545, 0.8028], ["Sc", 0.254, 0.5191, 0.7659], ["Al", 0.9325, 0.9884, 0.7214], ["Al", 0.8448, 0.7066, 0.7175], ["O", 0.1649, 0.7522, 0.892], ["O", 0.9667, 0.4799, 0.6508], ["Al", 0.8658, 0.7037, 0.8356], ["O", 0.4771, 0.127, 0.756], ["Al", 0.8674, 0.831, 0.7802], ["Al", 0.3918, 0.3567, 0.8874], ["O", 0.5804, 0.1163, 0.8569], ["O", 0.6757, 0.686, 0.9058], ["Sc", 0.8513, 0.0283, 0.9356], ["O", 0.8699, 0.0316, 0.6912], ["O", 0.1008, 0.7987, 0.6506], ["O", 0.1741, 0.3312, 0.6491], ["O", 0.0174, 0.0574, 0.9604], ["Al", 0.1982, 0.9323, 0.8914], ["O", 0.0396, 0.0318, 0.6499], ["O", 0.3633, 0.1998, 0.6484], ["O", 0.8101, 0.5492, 0.8553], ["Al", 0.0878, 0.6218, 0.8111], ["Al", 0.1899, 0.2207, 0.7312], ["Sc", 0.7815, 0.4862, 0.7742], ["O", 0.696, 0.3387, 0.9609], ["Al", 0.4935, 0.1836, 0.6708], ["Al", 0.9531, 0.6299, 0.6631], ["O", 0.8526, 0.1987, 0.7845], ["Al", 0.8367, 0.2988, 0.6697], ["O", 0.8657, 0.3356, 0.8564], ["O", 0.2406, 0.2278, 0.9065], ["Sc", 0.5302, 0.6668, 0.6699], ["Sc", 0.9629, 0.319, 0.8159], ["Sc", 0.4937, 0.4585, 0.7236], ["O", 0.9855, 0.5133, 0.9637], ["Sc", 0.6828, 0.3449, 0.8457], ["Al", 0.6786, 0.8025, 0.88], ["O", 0.462, 0.3122, 0.6951], ["O", 0.296, 0.6157, 0.9571], ["O", 0.5191, 0.3084, 0.8793], ["O", 0.0124, 0.1493, 0.7401], ["O", 0.9114, 0.6729, 0.751], ["O", 0.923, 0.6135, 0.7002], ["Al", 0.1806, 0.1444, 0.9404], ["O", 0.5199, 0.7826, 0.8632], ["Sc", 0.1436, 0.3343, 0.8912]]}, "definitions": "The barrier for holes is the channel's valence edge less the insulator's, and that for electrons is the insulator's conduction edge less the channel's. By our own rule, the glass's valence edge passes over one filled level for every 20 anions, which in oxides usually puts it 0.2 to 0.7 eV under the highest, and with nitrogen can put it further. Its conduction edge passes over up to as many empty levels that are spread over fewer than ten atoms.", "run_times": ["r²SCAN and HSE06 on the channel's crystal (4 atoms): 11 s on 16 vCPUs (Intel Xeon).", "melt, quench and vibrations of the glass with PET-MAD, 6 runs (120 atoms): 1,468 to 2,858 s each on 4 vCPUs (AMD EPYC, Intel Xeon).", "r²SCAN relaxation of the glass in the DFT code, 6 runs (120 atoms): 139 to 681 s each on 16 vCPUs (AMD EPYC).", "levels of the glass in the DFT code, once with HSE06 and twice with dielectric-dependent PBE0, 6 runs (120 atoms): 236 to 462 s each on 16 vCPUs (AMD EPYC, Intel Xeon).", "melt and quench of the insulator on the channel with PET-MAD, 10 runs (302 atoms): 946 to 1,698 s each on 16 vCPUs (AMD EPYC, Intel Xeon).", "r²SCAN relaxation of the stack in the DFT code, 10 runs (392 atoms): 336 to 787 s each on 16 vCPUs (AMD EPYC, Intel Xeon)."]}